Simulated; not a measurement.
{"formula": "Th(C2O4)2·4H2O", "space_group": "C2/c", "property": "electric field gradients and quadrupole couplings", "method": {"name": "r²SCAN+rVV10", "program": "dft", "known_error": "In our tests on 74 crystals, 83 quadrupole couplings of various elements lay typically 10% from the measured ones, and within 25% four times in five, though small ones can be far off."}, "notes": ["The gradients are for atoms at rest. Vzz is the tensor's principal value of largest size. A coupling is the size of eQVzz/h, for the isotope's tabulated quadrupole moment Q (Stone, IAEA, INDC(NDS)-0833, 2021). A site's number counts its element's sites in the structure's order.", "Spin–orbit coupling is left out, which can move the gradients at and beside Th. In our tests it moved some heavy elements' by next to nothing, and Bi's in Bi₂Se₃ by over half.", "We haven't compared a gradient at Th with measurement, so the known error doesn't cover it.", "Our tests had no ²H. Where water or a CH₃, NH₃ or NH₄ group turns, a measured coupling is an average, and can be far smaller.", "The remaining notes are on the crystal's structure and ground state.", "The gap in r²SCAN+rVV10 is typically 20 to 30% too narrow, by our tests."], "structure": {"cell": {"a": 13.602, "b": 7.716, "c": 10.789, "beta": 117.43}, "sites": [["Th", "4e", 0, 0.2486, 0.25], ["H", "8f", 0.0918, 0.5133, 0.1133], ["H", "8f", 0.1262, 0.4021, 0.7592], ["H", "8f", 0.165, 0.156, 0.8729], ["H", "8f", 0.2261, 0.2671, 0.1267], ["C", "8f", 0.0374, 0.0649, 0.9881], ["C", "8f", 0.232, 0.3077, 0.5442], ["O", "8f", 0.0647, 0.1988, 0.061], ["O", "8f", 0.0656, 0.0229, 0.8964], ["O", "8f", 0.0826, 0.499, 0.197], ["O", "8f", 0.1339, 0.3638, 0.4844], ["O", "8f", 0.1941, 0.2411, 0.8318], ["O", "8f", 0.198, 0.1633, 0.3332]], "relaxed_in": "r²SCAN+rVV10", "starting_structure": "a calculated one from the Materials Project"}, "values": {"sites": {"Th": {"Vzz_1e21_V_per_m2": -9.0, "asymmetry": 0.57, "isotope": "229Th", "quadrupole_coupling_size_MHz": 677, "highest_NQR_line_MHz": 192}, "H1": {"Vzz_1e21_V_per_m2": 3.77, "asymmetry": 0.11, "isotope": "2H", "quadrupole_coupling_size_MHz": 0.261, "highest_NQR_line_MHz": 0.203}, "H2": {"Vzz_1e21_V_per_m2": 2.41, "asymmetry": 0.16, "isotope": "2H", "quadrupole_coupling_size_MHz": 0.166, "highest_NQR_line_MHz": 0.131}, "H3": {"Vzz_1e21_V_per_m2": 3.74, "asymmetry": 0.12, "isotope": "2H", "quadrupole_coupling_size_MHz": 0.258, "highest_NQR_line_MHz": 0.202}, "H4": {"Vzz_1e21_V_per_m2": 4.05, "asymmetry": 0.11, "isotope": "2H", "quadrupole_coupling_size_MHz": 0.28, "highest_NQR_line_MHz": 0.218}, "C1": {"Vzz_1e21_V_per_m2": 3.73, "asymmetry": 0.32}, "C2": {"Vzz_1e21_V_per_m2": 3.67, "asymmetry": 0.29}, "O1": {"Vzz_1e21_V_per_m2": -11.5, "asymmetry": 0.54, "Vzz_axis": "at 86° to its shortest bond (to C)", "isotope": "17O", "quadrupole_coupling_size_MHz": 7.14, "highest_NQR_line_MHz": 2.04}, "O2": {"Vzz_1e21_V_per_m2": -11.1, "asymmetry": 0.67, "Vzz_axis": "at 86° to its shortest bond (to C)", "isotope": "17O", "quadrupole_coupling_size_MHz": 6.86, "highest_NQR_line_MHz": 1.92}, "O3": {"Vzz_1e21_V_per_m2": -13.2, "asymmetry": 0.69, "Vzz_axis": "at 89° to the line to its nearest atom, an H", "isotope": "17O", "quadrupole_coupling_size_MHz": 8.14, "highest_NQR_line_MHz": 2.27}, "O4": {"Vzz_1e21_V_per_m2": -11.1, "asymmetry": 0.68, "Vzz_axis": "at 86° to its shortest bond (to C)", "isotope": "17O", "quadrupole_coupling_size_MHz": 6.87, "highest_NQR_line_MHz": 1.92}, "O5": {"Vzz_1e21_V_per_m2": -14.8, "asymmetry": 0.75, "Vzz_axis": "at 88° to the line to its nearest atom, an H", "isotope": "17O", "quadrupole_coupling_size_MHz": 9.19, "highest_NQR_line_MHz": 2.53}, "O6": {"Vzz_1e21_V_per_m2": -12.0, "asymmetry": 0.48, "Vzz_axis": "at 84° to its shortest bond (to C)", "isotope": "17O", "quadrupole_coupling_size_MHz": 7.42, "highest_NQR_line_MHz": 2.14}}}, "ground_state": {"method": "r²SCAN+rVV10", "program": "dft", "energy_above_hull_meV_per_atom": 52, "magnetic_order": "none"}, "notes_on_the_results": {"notes": ["By Löwdin's projections, O3's p orbital along the axis of Vzz holds 1.92 electrons, and the two across it 1.56 each on average; O5's p orbital along the axis of Vzz holds 1.97 electrons, and the two across it 1.55 each on average; O6's p orbital along the axis of Vzz holds 1.78 electrons, and the two across it 1.49 each on average. These counts move charge from anions to cations, so they compare only between sites with like neighbours, and to about 0.03 electron. In our tests such counts followed large changes of a gradient, but not always those of about 10%."]}, "run_times": {"this_property": ["r²SCAN+rVV10 single point with electric field gradients (50 atoms, 100 k-points): 22 s on 16 vCPUs (AMD EPYC).", "r²SCAN+rVV10 single point (50 atoms, 100 k-points): 30 s on 16 vCPUs (AMD EPYC).", "Together these used 14 vCPU-minutes."]}}